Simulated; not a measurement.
{"formula": "Ni2MnAl", "space_group": "Fm-3m", "property": "optical response and colour of a metal", "method": {"name": "r²SCAN", "program": "dft", "known_error": "In our tests on 21 metals, its reflectance near 633 nm missed the measured one by 4 percentage points in the median, but by 19 to 28 in copper, TiN and AuAl₂, and in an earlier test by 38 in VN."}, "notes": ["The spectrum is that of independent particles, without local fields or spin–orbit coupling. The free electrons' damping isn't calculated, but taken as 0.1 eV. The transitions between bands are smeared by 0.1 eV, and their lifetimes, which would smooth peaks and dips, are left out.", "A reflectance is a flat surface's at normal incidence, and the colour is that of its mirror reflection in daylight. They and ε are means over polarisations. The film is free-standing and has that mean ε, and the sunlight is AM1.5G. The sphere is far smaller than the wavelength, and a value for a range is a mean over photon energy. The dip is the lowest clear local minimum from 390 to 750 nm, and its place is only rough.", "These are the figures of the magnetic order that is given, and can change much with that order. The plasma energy and colour can be far off if the moments are false.", "The lowest plasmon is taken as the first energy at which ε₁ rises through zero with an ε₂ under 2, or under 5 if that zero is sharp. The strongest peak of energy loss can lie far higher. Over 8 eV ε₁ often grazes zero, so the plasmon can be many eV wide, and another zero could have counted. Its energy hasn't been tested against measurement.", "The remaining notes are on the crystal's structure and ground state.", "r²SCAN can give a metal moments that are too large, or that the real one lacks, and can choose the wrong order."], "structure": {"cell": {"a": 5.766}, "sites": [["Ni", "8c", 0.25, 0.25, 0.25], ["Mn", "4a", 0, 0, 0], ["Al", "4b", 0.5, 0.5, 0.5]], "relaxed_in": "r²SCAN", "starting_structure": "a calculated one from the Materials Project"}, "values": {"unscreened_plasma_energy_of_free_electrons_eV": 6.85, "lowest_plasmon_eV": 16.23, "interband_onset_eV": null, "reflectance_percent": {"450 nm": 42, "550 nm": 46, "633 nm": 44, "650 nm": 44}, "permittivity_at_633_nm": {"ε1": 1.2, "ε2": 12}, "dip_in_reflectance": {"wavelength_nm": 400, "reflectance_percent": 33}, "interband_ε2": {"0.5 eV": 6.6, "0.75 eV": 8.5, "1 eV": 9.2, "1.25 eV": 3.8, "1.5 eV": 5.6, "2 eV": 12, "3 eV": 7.8, "5 eV": 6.5}, "colour_CIELAB": {"L*": 73, "a*": -4, "b*": 4, "C*": 6}, "sunlight_absorbed_by_an_opaque_piece_percent": 40, "daylight_through_a_10_nm_film_percent": 34, "absorption_of_a_small_sphere_in_water_um2_per_um3": {"400 to 700 nm": 21, "700 to 1350 nm": 10}, "mean_interband_ε2_from_800_to_2500_nm": 6.8}, "ground_state": {"method": "r²SCAN", "program": "dft", "energy_above_hull_meV_per_atom": 0, "magnetic_order": "ferromagnetic"}, "notes_on_the_results": {"notes": ["The mean ε₁ first rises through zero at 1.72 eV, but with an ε₂ of 9.6 that is too damped to count as a plasmon. The lowest zero that is sharp, or has little loss, is the plasmon at 16.23 eV.", "Up to 8 eV, the mean ε₂ of the transitions between bands has local peaks of 12 at 0.9 eV, 13 at 2.2 eV, 17 at 3.9 eV and 6.3 at 7.1 eV. It is already over 1 at 0.3 eV, the lowest energy that is looked at, so no onset is given. A clear window, in which it stays under 1 just above the plasmon, is looked for only where the plasmon lies under 5 eV.", "Between 0.5 and 5 eV, a small sphere of it in water absorbs with its most prominent peak at 2.84 eV, where its cross-section for each volume is 30 μm² per μm³ and ε is 0.32 + 8.4i. By 5 eV that cross-section has risen further, to 81. The sphere's plasmon needs ε₁ near −3.5 and a small ε₂."]}, "run_times": {"this_property": ["r²SCAN single point with independent-particle optics (4 atoms, 16×16×16 k-mesh, 32 empty bands, spin-polarised): 4.2 min on 4 vCPUs (Intel Xeon)."]}}